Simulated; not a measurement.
{"film": "IrAl", "face": "IrAl(110)", "precursor": "IrF6", "co_reactants": ["Al(N(CH3)2)3", "H2"], "about": "A calculated cycle of thermal atomic layer deposition (ALD), in growth on one face of the film itself, so it says nothing of nucleation on another material. Its values are calculated, and use a measurement only where they say so. The precursor and the process may never have been tried, and volatility wasn't calculated. * marks an adsorbed species, (g) a gas and (s) a solid. Formulas show which atoms are joined, and no multiple bonds.", "caveat": "In rev-vdW-DF2's tests of this slab with Cl, CO and an adatom, a finer k-mesh than the energies' moved an energy of adsorption by up to 0.04 eV (2.2%), a wider cell (where the site was the same) by 0.02 eV (1.0%), and more held layers by 0.08 eV (4.1%), where the percentages are of those energies' mean size.", "series": ["Thermal ALD on IrAl(110) with Al(N(CH3)2)3 and then H2, in which the metal's precursor changes", "Thermal ALD on IrAl(110) from IrF6, in which the co-reactant changes", "Thermal ALD from IrF6 and Al(N(CH3)2)3 and then H2, in which the film or its face changes"], "conditions": "IrF6 at 10 Pa for 2 s, then Al(N(CH3)2)3 at 100 Pa for 10 s, then H2 at 100 Pa for 10 s, each followed by 5 s in vacuum. Single Al(N(CH3)2)3 units are in equilibrium with larger molecules, which are taken to land as such units with no barrier.", "method": {"slab": "The slab was cut from the crystal at rev-vdW-DF2's lattice (a = 3.006 Å), and is 6.5 Å thick, with its lowest 50% of atoms held and Al and Ir outermost. In rev-vdW-DF2 it had the lowest surface energy, by only 1 to 3%, of 8 endings of 5 low-index faces that aren't polar, each in its smallest cell, at chemical potentials midway between those of the film's equilibria with its two neighbouring solids.", "dft": "Plane-wave PAW DFT in our DFT code. Each adsorbed fragment and each step was calculated alone on a slab about 11 to 14 Å wide. Learned potentials proposed poses and paths, and rev-vdW-DF2 gave the structures and the adsorbates' harmonic vibrations. r²SCAN+rVV10, optB88-vdW and RPBE are single points on those. optB88-vdW is close kin to rev-vdW-DF2, so their agreement shows little. RPBE has no dispersion, and can leave a molecule unbound on those structures, which acts as a false barrier to its landing, so its kinetics means little for bulky precursors.", "network": "The steps were listed by rule: the loss of each ligand, the scissions of small fragments, chosen transfers of H and of ligands, and the ways to volatile products. A step outside that list may be faster. A metal complex or silane that any of our cycles doses is taken only in the pose in which it lands, even where a step makes it on the face. Some have a form that is lower by 0.2 to about 2 eV, so such a step can be far too slow. A larger ligand breaks down only by the one or two routes that a rough search with the learned potential PET-MAD found easiest, and takes H in one order. That choice matters: for one Ru precursor, adding other cycles' carbon fragments cut the growth 7 to 600 times, and the precursor's own deposition thousands of times. The co-reactant by itself runs on all this cycle's steps, which depend on the precursor's ligands, so its own deposit, and whether growth counts as self-limited, can differ greatly between cycles on one face.", "rates": "Harmonic transition-state theory, on the adsorbates' own modes less a saddle's lowest, with those under 50 cm⁻¹ raised to that, and ideal gases with their full entropy. There's no tunnelling, and equivalent paths count once. Diffusion and a molecule's landing in its adsorbed state are assumed to have no barrier. An atom joins or leaves a solid, with no barrier, as a bare adatom. On a flat face a lone one usually lies well above the solid, so the last ligand may leave more easily at a real step or island. A metal atom can also do so with one of the face's O, as at a kink, and in a further run with one halogen. Either can give etching, which may or may not be real. Where DFT's layers of a compound film's own elements, or of Al or Zn, gather into islands, atoms also pass straight between those and the solids, which can speed etching as well as growth, though a step's values are a lone adatom's. Other atoms first have to leave theirs.", "simulation": "Our own mean-field rate equations, with 15 sites a nm² and nothing fitted to measurements, ran from the clean face for up to 100 cycles. Residues can go on building up for thousands, so even a growth that isn't marked as still changing may later fall, or stop. By-products never return, one with a metal, Si or B but no C or H leaves no faster than its vapour pressure in that functional allows (where it isn't also a reactant, and the calculated solids and 100 Pa of O2 can make it up; RPBE's is often many powers of ten above the others', and can give false etching), and the face keeps its structure. In a cycle, residues stay on top and block the face, and a solid that their chemical potentials favour is only noted. The precursor was also run by itself, on the steps that all its cycles on this face share, and once more with its metal's carbides, nitrides, oxides and phosphides free to grow and one atomic layer of the film within reach. Any carbon of its own can also become graphite, with no barrier, in a third such run, and in no other. In those three its own O, and its N except on a nitride, are crowded as its other fragments are. No other solid has a surface of its own, so the model can miss the growth of an oxide that ends a real window. The cycles ended sooner only where they repeated exactly, or were very slow to integrate. Any others are marked as still changing if their deposit varied by over 5% plus 0.005 atoms a nm² in the last 30, unless they swing. A swing's mean can depend on the time steps. The metal and each calculated compound of the film's two elements can grow, with no barrier to nucleation or to mixing, though a bare metal atom reaches a compound only through its pure solid, and one atomic layer of the earlier film can react in each cycle, or in the whole of a reactant's run by itself. Many windows rest on that depth. Bare foreign adatoms that are under 1e-20 a site name no solid, unless the face also holds islands of them, or bare carbon chains.", "crowding": "A fragment's binding weakens as in DFT's layers of it, or of one with the same two or more atoms other than H, and steeply beyond the densest, which a small cell can make too sharp for a large ligand. Any other, and NH3, is raised by the layer's spreading pressure times its van der Waals footprint, and if it's volatile by at most its binding. Any attraction in DFT's layers is left out, unless single atoms gather into islands. A gas with a calculated vapour pressure counts as volatile above 1e-4 Pa, a sharp switch that can itself start or stop the growth. Only this cycle's own layers lend their curves, so another cycle on this face may crowd the same fragment differently. A molecule that may lie on top of the layer takes almost no room, so one that evaporates slowly can pile up past a layer. A metal complex's saddle is raised as its reactants are, and any other by the mean of its two sides. There are no hydrogen bonds between unlike species, so NH3 and H2O are hindered too much. In 5678 of our rev-vdW-DF2 calculations of a fragment or a saddle in a layer of another, made after this rule was chosen, the mean rise was 0.52 eV, and 0.80 eV by this rule, whose mean error was 0.50 eV (77% of the rises' mean size). 40% of those layers were of O, CO, Cl or F, and 75% on pure metals. A full layer can jam, since a step's products need their whole size in it, which can give a false lack of growth. Growth can be very sensitive to those sizes: making one residue 7% smaller cut one cycle's a hundredfold, and giving fragments that differ only in H their own sizes, in place of one, moved some onsets by over 200 K, in several functionals alike. The model also assumes that H crowds only H, that bare metal atoms crowd only each other, that a co-reactant's own O, N, halogen, Si, B, Al or Zn species crowd only each other (but for O beside a halide or oxide precursor), and that all the rest crowd each other. In DFT's layers those groups do crowd each other. The assumption stands in for a real layer's defects and for reactions on top of it, so the groups' amounts can add up to more than a real face holds. One further run has a single group. Where a layer was calculated in two cells, and its lone fragment binds more strongly in the wider one than in the narrower, that gain is left out, as is any smaller repulsion."}, "checks_against_measurements": ["This model missed our pass mark against published processes (70% of each outcome right, and temperatures within 50 K, better than guessing their median and 75% in order). So did an earlier version, whose cases guided its changes. It ran at its own doses, on flat faces, and is fitted to no case, but wasn't built blind to any. Growth counted, self-limited or not, at any temperature that the paper tried, unless one foreign solid stayed favoured. The figures are rev-vdW-DF2's. Its new cases are too few for a pass. Of 6 processes that grew the metal, it grew it in 3, but all of those are just old cases with one more dose. In 6 that grew an oxide or a nitride, it grew no metal, but nothing else either. For 7 precursors, its temperatures of decomposition were a mean 219 K from the published ones (42% of the absolute temperature; +162 K with its sign), or 120 K (23%; +40 K) if their carbon can become graphite, against 85 K for guessing their median. Many of the published ones are only upper bounds, and one is disputed. On the old cases, which are no test of the changes, it grew the metal in 19 of the 24 that did (RPBE in 4, and rev-vdW-DF2 in 2 if every adsorbate crowds every other), and wrongly in 3 of the 11 that didn't. It was off by 78 K (16%; +58 K) in 18 lowest reported temperatures of growth, against 47 K for guessing, and by 267 K (50%; +255 K) in 8 of decomposition, or 126 K (24%; +37 K) with graphite, against 86 K. Temperatures outside 50 to 650 °C count as those ends, and without graphite 9 of the 15 precursors didn't decompose below 650 °C. Most of the processes that grew the metal burn the ligands of Ru, Rh or Ir, and none confirms the model's growth from a chloride, or of a silicide or an aluminide.", "Against the tabulated enthalpies of 26 whole reactions of 12 precursors (halides, carbonyls and RuO₄), for each molecule of precursor, the mean absolute error was 1.57 eV (47% of the mean size) in rev-vdW-DF2, 1.59 (47%) in r²SCAN+rVV10, 1.94 (57%) in optB88-vdW and 1.76 (52%) in RPBE. Every one was too far uphill in every method, so the methods' spread doesn't show this error. VASP repeated three of them in all but RPBE, and was a further 0.05 to 0.36 eV uphill (2% to 13% of the error). In rev-vdW-DF2, 93 differences between them of over 0.3 eV (5.1 on average) were 15% off, and 95% had the right sign. So rev-vdW-DF2 missed our pass mark (0.5 eV and 15%). For 3 that burn two precursors' ligands, the mean absolute error was 5.53 eV (8.9% of the mean size) in rev-vdW-DF2, 4.46 (7.1%) in r²SCAN+rVV10, 5.67 (9.1%) in optB88-vdW and 4.88 (7.8%) in RPBE. So rev-vdW-DF2 missed our pass mark (the same).", "Against 15 barriers of small molecules on Ru, Rh, Ir and NiAl, derived from measurements (three are those of functionals that match molecular beams, one of them RPBE), the mean absolute error was 0.41 eV (46% of the mean size) in rev-vdW-DF2, 0.50 (55%) in r²SCAN+rVV10, 0.35 (39%) in optB88-vdW and 0.16 (18%) in RPBE. On average rev-vdW-DF2 put the 7 from the gas 0.56 eV (77%) too low, the 5 splittings on the surface 0.29 eV (31%) too low and the 3 recombinations 0.28 eV (22%) too high. In rev-vdW-DF2, 29 differences between them of over 0.2 eV (0.87 on average) were 58% off, and 86% had the right sign. So rev-vdW-DF2 missed our pass mark (0.2 eV and 25%, with differences under 50% off and 85% right in sign). RPBE met it. Trends between faces are barely tested. No measured case had a halogen, a precursor or a large ligand, or was on Mo or a silicide.", "Against 9 binding energies of H, O and small molecules on Ru, Rh and Ir, derived from measurements, the mean absolute error was 0.33 eV (29% of the mean size) in rev-vdW-DF2, 0.49 (43%) in r²SCAN+rVV10, 0.33 (29%) in optB88-vdW and 0.29 (25%) in RPBE. In rev-vdW-DF2, all of them were too strong. RPBE's error is mostly that of NH₃ and two alkanes, which it binds too weakly or not at all. In rev-vdW-DF2, 7 differences between them of over 0.2 eV (0.61 on average) were 25% off, and 100% had the right sign. So rev-vdW-DF2 missed our pass mark (0.2 eV and 25%, with differences under 50% off and 85% right in sign). Trends between faces are barely tested. No measured case had a halogen, a precursor or a large ligand, or was on Mo or a compound."], "this_network": {"fragments": 73, "steps": {"with a saddle": 108, "with no saddle on their lowest proposed path": 1, "with an estimated top": 4, "dropped, since a fragment of theirs falls apart by itself": 4}, "layers": 16}, "how_steps_are_given": "Each functional's list is the reaction energy and the barrier (electronic, in eV), and log10 of the rate constant per second at 200, 300 and 400 °C. All are for the bare face, and count from reactants that lie apart, so crowding changes them. A rate is the constant times each reactant's coverage, and a landing's is for one site at its dose's pressure. The bonds and the prefactor are rev-vdW-DF2's, and the prefactor goes with the electronic barrier at 300 °C. The lists of fastest steps rank only scissions, chosen transfers and desorption, and not additions or most other reverse steps, which may be faster.", "cycle": {"simulation": "rev-vdW-DF2's at 400 °C", "outcome": "self-limited growth; a dose converts or removes nearly all of the main solid within reach, so the amounts may depend on that assumed depth", "its mean cycle's balance for each Ir atom, to two figures, without traces but with side reactions, which an endless supply of gas can make huge": "0.091 [Al(N(CH3)2)3]2(g) + 1.9 Al(N(CH3)2)3(g) + 1.6 IrF6(g) → 0.75 IrAl(s) + 0.25 Ir(s) + 0.68 Al(N(CH3)2)2F(g) + 0.12 Al(N(CH3)2)F2(g) + 0.077 IrF5(g) + 0.51 IrF4(g) + 0.54 AlF3(g) + 3.1 CH3NCH2(g) + 0.69 C2H4(g) + 0.15 C2H2(g) + 1.7 HCN(g) + 2 H2(g) + 4.5 HF(g)", "doubt": "For its gases to leave at 400 °C, the model's crowding has to weaken their binding: IrF4's by at least 2.4 eV. On a real face they may stay, or react in another way.", "route": "One closed route along that cycle's net flows, for one unit of IrAl. Others run beside it, so its net reaction needn't be the balance.", "net": {"reaction": "Al(N(CH3)2)3(g) + IrF6(g) + 3/2 H2(g) → IrAl(s) + 3 CH3NCH2(g) + 6 HF(g)", "electronic energy, and free energy at 200, 300 and 400 °C with each gas at 1 bar, in eV": {"rev-vdW-DF2": [-3.5, -7.71, -8.55, -9.4], "r²SCAN+rVV10": [-3.19, -7.4, -8.25, -9.09], "optB88-vdW": [-2.97, -7.19, -8.03, -8.87], "RPBE": [-4.3, -8.52, -9.36, -10.2]}, "agreement": "The functionals agree on the sign at 300 °C, where they differ by up to 1.33 eV, or 16% of its mean size.", "by_other_methods": {"about": "Enthalpy at 298 K, partly from measurement. The gases and the solid's free atoms are in each method, in Gaussians, with rev-vdW-DF2's vibrations. The atoms condense by their elements' measured enthalpies of sublimation (CRC Handbook, 2000), and a compound forms from its elements in rev-vdW-DF2. It has no spin–orbit coupling, whose lowering of a heavy atom would put deposition further downhill. No rate or simulation uses it. Against the tabulated enthalpies of 12 reductions of gaseous halides and oxides by H₂, the mean absolute error was 0.46 eV (20% of the mean size) in ωB97M-V, 0.55 (23%) in ωB97M(2) and 0.35 (15%) in CCSD(T). So ωB97M-V missed our pass mark (0.5 eV and 15%). On the 26 reactions by which the slabs' methods were checked, the mean absolute error was 0.72 eV (21% of the mean size) in ωB97M-V, 0.85 (25%) in ωB97M(2) and 0.32 (9.4%) in CCSD(T). On the 3 that burn ligands, the mean absolute error was 1.68 eV (2.7% of the mean size) in ωB97M-V, 1.68 (2.7%) in ωB97M(2) and 0.32 (2.1%) in CCSD(T) (on the 1 that gave a value). No scored case had Rh or Ir.", "enthalpy_at_25_°C_eV": {"CCSD(T)": -5.66, "ωB97M-V": -5.06, "ωB97M(2)": -4.69}}}, "doses": [{"dose": "IrF6", "sum": "IrF6(g) → Ir(s) + 6 F*", "steps": [{"step": "IrF6(g) → IrF6*", "rev-vdW-DF2": [-4.2, 0.0, 3.7, 3.6, 3.6], "r²SCAN+rVV10": [-4.55, 0.0, 3.7, 3.6, 3.6], "optB88-vdW": [-4.7, 0.0, 3.7, 3.6, 3.6], "RPBE": [-2.59, 0.0, 3.7, 3.6, 3.6]}, {"step": "IrF6* → IrF5* + F*, with no saddle by assumption", "note": "Many starts of IrF6* fell apart as they relaxed on the learned potential PET-MAD, so the simulation lets it split and rejoin with no saddle, beside any path that has one. DFT didn't test that.", "reaction_energy_eV": {"rev-vdW-DF2": -2.09, "r²SCAN+rVV10": -1.87, "optB88-vdW": -2.06, "RPBE": -2.32}}, {"step": "IrF5* → IrF4* + F*", "rev-vdW-DF2": [-1.2, 0.31, 9.8, 10.3, 10.7], "r²SCAN+rVV10": [-1.19, 0.33, 9.6, 10.2, 10.6], "optB88-vdW": [-1.3, 0.31, 9.8, 10.4, 10.8], "RPBE": [-1.15, 0.32, 9.7, 10.3, 10.7], "bonds_at_the_saddle": "Ir–F 2.44 Å", "log10_prefactor": 13.1}, {"step": "IrF4* → IrF3* + F*", "note": "In DFT further bonds parted beyond its top.", "rev-vdW-DF2": [-0.25, 0.71, 6.6, 7.9, 8.9], "r²SCAN+rVV10": [-0.14, 0.7, 6.7, 8.0, 9.0], "optB88-vdW": [-0.13, 0.67, 7.1, 8.3, 9.2], "RPBE": [-0.53, 0.59, 7.9, 9.0, 9.8], "bonds_at_the_saddle": "Ir–F 3.17 Å", "log10_prefactor": 14.2}, {"step": "IrF3* → IrF2* + F*", "note": "In DFT further bonds parted beyond its top.", "rev-vdW-DF2": [-0.07, 0.59, 7.7, 8.8, 9.5], "r²SCAN+rVV10": [0.09, 0.66, 7.0, 8.2, 9.0], "optB88-vdW": [-0.2, 0.51, 8.5, 9.5, 10.1], "RPBE": [-0.04, 0.46, 9.0, 9.9, 10.5], "bonds_at_the_saddle": "Ir–F 2.35 Å", "log10_prefactor": 14.0}, {"step": "IrF2* → IrF* + F*", "rev-vdW-DF2": [-0.47, 0.52, 7.8, 8.8, 9.4], "r²SCAN+rVV10": [-0.38, 0.64, 6.5, 7.7, 8.5], "optB88-vdW": [-0.5, 0.43, 8.8, 9.5, 10.1], "RPBE": [-0.63, 0.48, 8.2, 9.1, 9.7], "bonds_at_the_saddle": "Ir–F 2.31 Å", "log10_prefactor": 13.3}, {"step": "IrF* → Ir* + F*", "rev-vdW-DF2": [0.19, 1.7, 3.6, 4.9], "r²SCAN+rVV10": [0.35, 1.05, 1.5, 3.4, 4.8], "optB88-vdW": [0.06, 1.0, 2.0, 3.9, 5.2], "RPBE": [0.25, 1.16, 0.4, 2.5, 4.0], "bonds_at_the_saddle": "Ir–F 2.53 Å", "log10_prefactor": 12.7}, {"step": "Ir* → Ir(s)", "reaction_energy_eV": {"rev-vdW-DF2": -1.71, "r²SCAN+rVV10": -1.82, "optB88-vdW": -1.55, "RPBE": -1.53}}]}, {"dose": "Al(N(CH3)2)3", "sum": "Ir(s) + Al(N(CH3)2)3(g) + 3 F* → IrAl(s) + 3 CH3NCH2(g) + 3 HF(g)", "steps": [{"step": "Al(N(CH3)2)3(g) → Al(N(CH3)2)3*", "rev-vdW-DF2": [-2.97, 0.0, 1.7, 3.3, 4.4], "r²SCAN+rVV10": [-3.18, 0.0, 0.6, 2.4, 3.6], "optB88-vdW": [-3.14, 0.0, 1.0, 2.7, 3.9], "RPBE": [-1.1, 0.0, 4.8, 4.8, 4.7]}, {"step": "Al(N(CH3)2)3* → Al(N(CH3)2)2* + N(CH3)2*", "rev-vdW-DF2": [-0.18, 0.78, 3.8, 5.2, 6.2], "r²SCAN+rVV10": [-0.28, 0.6, 5.7, 6.9, 7.6], "optB88-vdW": [-0.03, 0.97, 1.8, 3.6, 4.9], "RPBE": [-0.06, 0.95, 1.9, 3.7, 5.0], "bonds_at_the_saddle": "Al–N 2.47 Å", "log10_prefactor": 12.1}, {"step": "Al(N(CH3)2)2* → Al(N(CH3)2)* + N(CH3)2*", "rev-vdW-DF2": [0.54, 0.99, 3.8, 5.6, 6.9], "r²SCAN+rVV10": [0.43, 0.93, 4.5, 6.2, 7.3], "optB88-vdW": [0.66, 1.06, 3.1, 5.0, 6.4], "RPBE": [0.31, 0.82, 5.7, 7.1, 8.2], "bonds_at_the_saddle": "Al–N 2.62 Å", "log10_prefactor": 14.3}, {"step": "Al(N(CH3)2)* + F* → Al(N(CH3)2)F*", "rev-vdW-DF2": [-1.22, 0.06, 11.7, 11.8, 11.8], "r²SCAN+rVV10": [-1.29, 0.12, 11.1, 11.3, 11.4], "optB88-vdW": [-1.21, 0.05, 11.8, 11.9, 11.9], "RPBE": [-0.85, 0.14, 10.8, 11.1, 11.3], "bonds_at_the_saddle": "Al–F 2.47 Å", "log10_prefactor": 12.3}, {"step": "Al(N(CH3)2)F* → AlF* + N(CH3)2*", "rev-vdW-DF2": [0.47, 0.78, 4.5, 5.9, 6.9], "r²SCAN+rVV10": [0.39, 0.71, 5.3, 6.6, 7.5], "optB88-vdW": [0.58, 0.86, 3.7, 5.2, 6.3], "RPBE": [0.6, 0.92, 3.1, 4.7, 5.9], "bonds_at_the_saddle": "Al–N 2.54 Å", "log10_prefactor": 12.8}, {"step": "N(CH3)2* → CH3NCH2* + H*", "times": "3", "rev-vdW-DF2": [-0.54, 0.39, 9.7, 10.3, 10.7], "r²SCAN+rVV10": [-0.62, 0.3, 10.6, 11.0, 11.3], "optB88-vdW": [-0.45, 0.51, 8.4, 9.2, 9.8], "RPBE": [-0.44, 0.48, 8.8, 9.5, 10.0], "bonds_at_the_saddle": "C–H 1.42 Å", "log10_prefactor": 13.7}, {"step": "CH3NCH2* → CH3NCH2(g)", "times": "3", "rev-vdW-DF2": [1.66, 1.66, 1.4, 4.3, 6.3], "r²SCAN+rVV10": [1.86, 1.86, -0.7, 2.5, 4.8], "optB88-vdW": [1.61, 1.61, 1.9, 4.7, 6.7], "RPBE": [0.65, 0.65, 12.2, 13.1, 13.1], "log10_prefactor": 18.9}, {"step": "AlF* → Al* + F*", "rev-vdW-DF2": [1.61, 1.75, -6.2, -3.0, -0.7], "r²SCAN+rVV10": [1.82, 1.9, -7.7, -4.2, -1.8], "optB88-vdW": [1.53, 1.74, -6.0, -2.8, -0.6], "RPBE": [1.74, 2.07, -9.5, -5.7, -3.0], "bonds_at_the_saddle": "Al–F 3.09 Å", "log10_prefactor": 12.5}, {"step": "Ir(s) + Al* → IrAl(s)", "reaction_energy_eV": {"rev-vdW-DF2": -0.97, "r²SCAN+rVV10": -1.13, "optB88-vdW": -0.99, "RPBE": -1.17}}, {"step": "F* + H* → HF*", "times": "3", "rev-vdW-DF2": [0.98, 1.01, 1.6, 3.4, 4.7], "r²SCAN+rVV10": [1.06, 1.1, 3.0, 4.4], "optB88-vdW": [1.08, 1.11, 0.5, 2.5, 3.9], "RPBE": [0.94, 1.02, 1.4, 3.3, 4.6], "bonds_at_the_saddle": "F–H 1.08 Å", "log10_prefactor": 12.3}, {"step": "HF* → HF(g)", "times": "3", "rev-vdW-DF2": [0.27, 0.27, 11.8, 12.3, 12.6], "r²SCAN+rVV10": [0.31, 0.31, 11.5, 12.0, 12.3], "optB88-vdW": [0.29, 0.29, 11.7, 12.1, 12.5], "RPBE": [0.0, 0.0, 13.0, 13.1, 13.1], "log10_prefactor": 14.7}]}, {"dose": "H2", "sum": "3/2 H2(g) + 3 F* → 3 HF(g)", "steps": [{"step": "H2(g) → H2*", "times": "3/2", "rev-vdW-DF2": [-0.04, 0.0, 5.8, 5.7, 5.7], "r²SCAN+rVV10": [-0.04, 0.0, 5.8, 5.7, 5.7], "optB88-vdW": [-0.06, 0.0, 5.8, 5.7, 5.7], "RPBE": [0.01, 0.01, 5.8, 5.7, 5.7]}, {"step": "H2* → 2 H*, with no saddle by assumption", "times": "3/2", "note": "Many starts of H2* fell apart as they relaxed on the learned potential PET-MAD, so the simulation lets it split and rejoin with no saddle, beside any path that has one. DFT didn't test that.", "reaction_energy_eV": {"rev-vdW-DF2": -1.2, "r²SCAN+rVV10": -1.43, "optB88-vdW": -1.09, "RPBE": -1.04}}, {"step": "F* + H* → HF*", "times": "3", "values": "as above"}, {"step": "HF* → HF(g)", "times": "3", "values": "as above"}]}]}, "competing_reactions": {"fastest_steps_of_each_reactant_and_ligand": {"IrF6*": [{"step": "Al(N(CH3)2)3* + IrF6* → Al(N(CH3)2)3F* + IrF5*", "note": "Its top isn't a converged saddle, but is held where a learned potential's was.", "rev-vdW-DF2": [-2.55, 0.0, 13.0, 13.1, 13.1], "r²SCAN+rVV10": [-2.55, 0.0, 13.0, 13.1, 13.1], "optB88-vdW": [-2.44, 0.0, 12.1, 12.0, 12.0], "RPBE": [-2.24, 0.0, 13.0, 12.9, 12.7], "log10_prefactor": 13.1}, {"step": "IrF6* → IrF5* + F*", "rev-vdW-DF2": [-2.09, 0.02, 12.5, 12.6, 12.6], "r²SCAN+rVV10": [-1.87, 0.04, 12.3, 12.4, 12.5], "optB88-vdW": [-2.06, 0.03, 12.5, 12.5, 12.6], "RPBE": [-2.32, 0.0, 12.8, 12.8, 12.8], "bonds_at_the_saddle": "Ir–F 2.45 Å", "log10_prefactor": 12.8}, {"step": "IrF6* → IrF6(g)", "rev-vdW-DF2": [4.2, 4.2, -27.2, -19.6, -14.2], "r²SCAN+rVV10": [4.55, 4.55, -31.0, -22.7, -16.9], "optB88-vdW": [4.7, 4.7, -32.6, -24.0, -18.0], "RPBE": [2.59, 2.59, -10.1, -5.4, -2.2], "log10_prefactor": 17.3}], "Al(N(CH3)2)3*": [{"step": "Al(N(CH3)2)3* + IrF6* → Al(N(CH3)2)3F* + IrF5*", "values": "as above"}, {"step": "Al(N(CH3)2)3* → Al(N(CH3)2)2* + N(CH3)2*", "values": "as above"}, {"step": "Al(N(CH3)2)3* → Al(N(CH3)2)3(g)", "rev-vdW-DF2": [2.97, 2.97, -11.6, -6.3, -2.5], "r²SCAN+rVV10": [3.18, 3.18, -13.9, -8.1, -4.1], "optB88-vdW": [3.14, 3.14, -13.5, -7.8, -3.8], "RPBE": [1.1, 1.1, 8.3, 10.2, 11.5], "log10_prefactor": 19.8}], "H2*": [{"step": "H2* → 2 H*, with no saddle by assumption", "values": "as above"}, {"step": "H2* → H2(g)", "rev-vdW-DF2": [0.04, 0.04, 11.7, 11.6, 11.5], "r²SCAN+rVV10": [0.04, 0.04, 11.7, 11.6, 11.5], "optB88-vdW": [0.06, 0.06, 11.5, 11.5, 11.4], "RPBE": [-0.01, 0.0, 12.2, 12.0, 11.9], "log10_prefactor": 11.9}, {"step": "H2* + F* → HF* + H*", "note": "Its top isn't a converged saddle, but is held where a learned potential's was.", "rev-vdW-DF2": [-0.22, 0.0, 10.4, 10.5, 10.5], "r²SCAN+rVV10": [-0.4, 0.0, 12.8, 12.4, 12.1], "optB88-vdW": [-0.01, 0.17, 8.3, 8.7, 8.9], "RPBE": [-0.1, 0.05, 9.6, 9.7, 9.8], "log10_prefactor": 10.5}], "N(CH3)2*": [{"step": "N(CH3)2* → CH3NCH2* + H*", "values": "as above"}]}, "the_precursor_alone": {"about": "One dose and purge of the precursor on the clean face at 400 °C, in rev-vdW-DF2's simulation.", "gases_given_off_less_taken_up_per_nm2": {"IrF6(g)": -6.7, "IrF4(g)": 2.1, "AlF3(g)": 0.56, "IrF5(g)": 0.55}, "left_on_each_nm2": {"F*": 13, "AlF3*": 4.7, "Ir*": 0.067}, "doubt": "For its gases to leave at 400 °C, the model's crowding has to weaken their binding: IrF4's by at least 2.4 eV and IrF5's by at least 3.2 eV. On a real face they may stay, or react in another way.", "one_of_its_routes": "IrF6(g) → IrF4(g) + 2 F*", "steps": [{"step": "IrF6(g) → IrF6*", "values": "as above"}, {"step": "IrF6* → IrF5* + F*, with no saddle by assumption", "values": "as above"}, {"step": "IrF5* → IrF4* + F*", "values": "as above"}, {"step": "IrF4* → IrF4(g)", "rev-vdW-DF2": [5.01, 5.01, -34.3, -25.1, -18.7], "r²SCAN+rVV10": [5.12, 5.12, -35.4, -26.1, -19.5], "optB88-vdW": [5.32, 5.32, -37.5, -27.8, -21.0], "RPBE": [3.6, 3.6, -19.3, -12.7, -8.2], "log10_prefactor": 19.0}]}, "by_thermodynamics": {"about": "Each reactant's most favourable overall reaction by itself or with the film, whatever its rate, among the calculated solids and this network's gases, by rev-vdW-DF2's free energy at 300 °C.", "IrF6": {"reaction": "2 IrAl(s) + IrF6(g) → 2 AlF3(s) + 3 Ir(s)", "electronic energy, and free energy at 200, 300 and 400 °C with each gas at 1 bar, in eV": {"rev-vdW-DF2": [-15.41, -14.24, -14.01, -13.79], "r²SCAN+rVV10": [-16.25, -15.07, -14.84, -14.62], "optB88-vdW": [-16.02, -14.84, -14.62, -14.39], "RPBE": [-13.09, -11.91, -11.68, -11.46]}, "agreement": "The functionals agree on the sign at 300 °C, where they differ by up to 3.16 eV, or 23% of its mean size."}, "Al(N(CH3)2)3": {"reaction": "4 IrAl(s) + [Al(N(CH3)2)3]2(g) → 6 AlN(s) + 4 Ir(s) + 3 C(s) + 9 CH4(g)", "electronic energy, and free energy at 200, 300 and 400 °C with each gas at 1 bar, in eV": {"rev-vdW-DF2": [-11.27, -16.69, -17.65, -18.59], "r²SCAN+rVV10": [-11.86, -17.29, -18.24, -19.18], "optB88-vdW": [-12.02, -17.44, -18.4, -19.34], "RPBE": [-10.54, -15.96, -16.92, -17.86]}, "agreement": "The functionals agree on the sign at 300 °C, where they differ by up to 1.48 eV, or 8% of its mean size."}, "H2": "none"}, "decomposition_in_the_gas": {"method": "Single points in Gaussian bases in our DFT code, on PBE0-D3(BJ) structures, for the single steps that a search with the learned potential OrbMol-v2 found likeliest. Saddles have transition-state theory's rates, and bonds that break without one a ceiling, from rejoining at every collision. The rates are for 10 Pa of the vapour in 100 Pa of N2, and are forward ones alone, so less is lost where the products rejoin. Surfaces, chains and routes of several steps aren't counted, and can be far faster. Against 5 measured rates of silanes' and aluminium alkyls' eliminations at high pressure, the rates were off by a mean factor of 18.1 in ωB97M-V, 19.8 in PBE0-D3(BJ) and 86.0 in r²SCAN-D4. As free-energy barriers, in ωB97M-V, 8 differences between them of over 0.2 eV (0.68 on average) were 29% off, and 100% had the right sign. So ωB97M-V missed our pass mark (tenfold, with differences under 50% off and 85% right in sign). No transition metal's rate was checked, nor the slowing at low pressure. These rates aren't in the simulation.", "IrF6": {"fastest_at_400_°C": "IrF6 → IrF5 + F", "log10 of a ceiling on the calculated channels' forward rate per second at 200, 300 and 400 °C": {"ωB97M-V": [-12.5, -7.4, -4.0], "PBE0-D3(BJ)": [-14.9, -9.2, -5.4], "r²SCAN-D4": [-21.1, -14.2, -9.4], "ωB97M(2)": [-13.8, -8.3, -4.7], "CCSD(T)": [-13.4, -8.0, -4.5]}}, "Al(N(CH3)2)3": {"fastest_at_400_°C": "Al(N(CH3)2)3 → AlH(N(CH3)2)2 + CH3NCH2", "doubts": ["These are the rates of the route through single Al(N(CH3)2)3 alone, and neither the vapour's rate nor a ceiling on it: at 300 °C it's mostly oligomers, which may decompose far faster by themselves.", "Some of these results are doubtful; see the notes after them."], "log10 of the calculated channels' forward rate per second at 200, 300 and 400 °C": {"ωB97M-V": [-10.5, -5.0, -1.2], "PBE0-D3(BJ)": [-9.6, -4.3, -0.5], "r²SCAN-D4": [-8.3, -3.2, 0.4], "ωB97M(2)": [-10.5, -5.0, -1.2], "CCSD(T)": [-10.8, -5.3, -1.4]}, "notes_on_the_results": {"doubts": ["The splitting of Al2(N(CH3)2)6 isn't counted as decomposition. In ωB97M-V, under 0.1% of the formula units in 10 Pa are single Al(N(CH3)2)3 at 100 °C, and 16.8% at 400 °C. The total lacks their reactions with each other, and the oligomers' own channels."]}}, "H2": {"fastest_at_400_°C": "H2 → 2 H", "log10 of a ceiling on the calculated channels' forward rate per second at 200, 300 and 400 °C": {"ωB97M-V": [-39.8, -31.6, -25.8], "PBE0-D3(BJ)": [-38.0, -30.1, -24.5], "r²SCAN-D4": [-39.4, -31.3, -25.6], "ωB97M(2)": [-39.8, -31.6, -25.8], "CCSD(T)": [-40.2, -31.9, -26.1]}}}}, "simulated_growth": {"about": "Simulated every 25 °C. Growth is the metal's atoms a nm² in the last cycle, and counts from 0.15. It's unlimited, as in chemical vapour deposition, if it's over 30 or if a dose of the precursor by itself still deposits over a quarter as much after 200 to 1,900 s of it, on the shared steps, which lack any traps or routes that this cycle's add. That deposit may then still be changing, by tenfold or more. What one reactant deposits otherwise is named at about that share, and etching is a net loss of the metal. Such rates assume an endless supply of gas. Self-limited growth needn't be saturated, since the cycle may clear the residues that stop a reactant by itself. A window is where growth is self-limited, the metal's share of the deposit is within 9 at.% of the film's, the precursor doesn't go on depositing with its residues, and no foreign solid is named. One is named only if it's favoured at the end of every dose (in unlimited growth, of the precursor's), among the elements and the incomplete set of compounds, nearly all binary, that were calculated. The face also has to hold over one atom a nm² of each of its foreign elements, even if only in whole ligands, so a solid may be favoured within a window too. Of several, the one that gains most for each of its atoms is named, though another may be more stable. Where the cycles swing, and no solid passes that test in all of them, one that passes it in over half of them is named. Wherever growth passed those tests as self-limited, up to five cycles were also run with the precursor's dose 100 times as long, and likewise with that of any co-reactant with Al or Zn. The precursor's part of a deposit is its metal, and that co-reactant's is all the rest. Unless that part was then under 4.5 atoms a nm², or under 7.5 times the usual growth, whole runs followed with the dose 10 and 100 times as long, and one that swings gives its mean. A rise from one length to the next is steep if each usual dose's length adds over 0.15 atoms a nm², and over a quarter of the usual growth. Growth doesn't count as self-limited where that part passes 45 atoms a nm² (80 for the precursor on a metal, with a co-reactant of Si or B, or with one of Al or Zn where the precursor alone deposits under 0.15) with or after a steep rise, even if it then levels off. Where the hundredfold dose gave under 45, but over 13.5 and over 22.5 times the usual growth, a dose 1,000 times as long was run too, which counts only if its own rise is steep. All those runs start from the clean face, which a longer dose can poison sooner, so a rise can be missed. The amounts are given up to 400 °C, and not for the further runs. All four functionals put every checked deposition from a halide, a carbonyl or RuO4 too far uphill, by about half of its enthalpy's mean size, so a lack of growth, or etching, may be false even where they agree.", "doubt": "AlF or AlF3 or IrF4 leaves as fast as its vapour pressure in the model allows at 375 to 500 °C in rev-vdW-DF2; 50 to 75 and 500 to 650 °C in r²SCAN+rVV10; 50 and 400 to 550 °C in optB88-vdW; 150 °C in RPBE. That rate is an upper bound, and the pressure can be several powers of ten off, so any etching, onset or end of growth there is unsure. At 500 °C in r²SCAN+rVV10; 425 °C in optB88-vdW the cycles don't settle, but swing, and their mean is given. Such swings need the model's uniform layer, and may not be real. Whether the film grows up to 400 °C in rev-vdW-DF2 is reversed if a metal atom can join or leave the film with one halogen, as at a kink. In rev-vdW-DF2 at 400 °C a dose converts or removes nearly all of the main solid in the one layer within reach, so with a deeper reach it might go on. Near or below the simulated amounts of F*, DFT's layers rebuild the face or react, so their saturation is unsure, and a real face may go on reacting.", "rev-vdW-DF2": {"outcomes": {"50 to 250 °C": "no growth of IrAl, with solid AlF3 favoured", "275 to 325 °C": "self-limited growth, off the film's composition, with solid AlF3 favoured", "350 to 375 °C": "self-limited growth, off the film's composition", "400 °C": "self-limited growth; a dose converts or removes nearly all of the main solid within reach, so the amounts may depend on that assumed depth", "425 °C": "self-limited growth", "450 to 475 °C": "growth, off the film's composition; a dose converts or removes nearly all of the main solid within reach, so the amounts may depend on that assumed depth; the deposit rises steeply with a longer dose of Al(N(CH3)2)3, to several layers", "500 °C": "growth, off the film's composition; a dose converts or removes nearly all of the main solid within reach, so the amounts may depend on that assumed depth; the co-reactant by itself, from the clean face, goes on depositing its own metal", "525 to 650 °C": "the cycles deposit an excess of the co-reactant's metal, off the film's composition; a dose converts or removes nearly all of the main solid within reach, so the amounts may depend on that assumed depth; the co-reactant by itself, from the clean face, goes on depositing its own metal"}, "°C": [100, 150, 200, 250, 300, 350, 400], "Ir in a cycle": [0, 0.011, 0.043, 0.14, 0.56, 1.7, 3.9], "Al in a cycle": [-0.0079, -0.066, 0, 0, 0, 0.084, 2.9], "Ir from the precursor alone": [0, 0, 0, 0, 0, 0, 0], "atoms from Al(N(CH3)2)3 alone, in one dose after a long exposure of the clean face": [0, 0, 0, 0.02, 0.016, 0.012, 0.093], "still_changing_in_the_last_cycle": "175 °C", "where_the_layer_swings_from_cycle_to_cycle_so_that_the_last_ones'_mean_is_given": "350 to 400 °C", "at_250_°C_where_the_cycles_give_no_growth": {"left_on_each_nm2": {"AlF2*": 4.0, "AlF*": 0.38, "AlF3*": 0.34}, "most_limiting_step": "IrF* → Ir* + F*, in the dose and purge of IrF6. Made ten times faster both ways, it raises the growth a few cycles later from 0.14 to 0.99, the most of 12 tried that pile up no residue. Over the last 20 of 200 more cycles the mean growth is 0.99 with that haste, and 0.14 without. It makes a bare adatom, which real growth may not need."}}, "r²SCAN+rVV10": {"outcomes": {"50 to 100 °C": "no growth of IrAl, with solid AlF3 favoured", "125 to 375 °C": "self-limited growth, off the film's composition, with solid AlF3 favoured", "400 to 450 °C": "self-limited growth, off the film's composition", "475 °C": "self-limited growth, off the film's composition; a dose converts or removes nearly all of the main solid within reach, so the amounts may depend on that assumed depth", "500 to 525 °C": "growth; a dose converts or removes nearly all of the main solid within reach, so the amounts may depend on that assumed depth; the co-reactant by itself, from the clean face, goes on depositing its own metal", "550 °C": "growth, off the film's composition; the co-reactant by itself, from the clean face, goes on depositing its own metal", "575 to 600 °C": "growth, off the film's composition; a dose converts or removes nearly all of the main solid within reach, so the amounts may depend on that assumed depth; the co-reactant by itself, from the clean face, goes on depositing its own metal", "625 to 650 °C": "the cycles deposit an excess of the co-reactant's metal, off the film's composition; a dose converts or removes nearly all of the main solid within reach, so the amounts may depend on that assumed depth; the co-reactant by itself, from the clean face, goes on depositing its own metal"}, "°C": [100, 150, 200, 250, 300, 350, 400], "Ir in a cycle": [0.0086, 0.64, 1.0, 0.9, 1.3, 2.0, 2.8], "Al in a cycle": [-0.025, 0, 0, 0, 0, 0.014, 0.21], "Ir from the precursor alone": [0, 0, 0, 0, 0, 0, 0], "still_changing_in_the_last_cycle": "125 °C", "where_the_layer_swings_from_cycle_to_cycle_so_that_the_last_ones'_mean_is_given": "400 to 550 and 600 °C", "at_100_°C_where_the_cycles_give_no_growth": {"left_on_each_nm2": {"H*": 13, "AlF3*": 4.5, "CNH*": 2.2, "F*": 0.83}, "most_limiting_step": "HF* → HF(g), in the dose and purge of IrF6. Its barrier on the bare face is 0.31 eV. Made ten times faster both ways, it raises the growth a few cycles later from 0.0087 to 0.022, the most of 1 tried that pile up no residue. Over the last 20 of 200 more cycles the mean growth is 0.068 with that haste, and 0.0078 without."}}, "optB88-vdW": {"outcomes": {"50 °C": "self-limited growth, off the film's composition, with solid AlF3 favoured", "75 to 250 °C": "no growth of IrAl, with solid AlF3 favoured", "275 to 375 °C": "self-limited growth, off the film's composition, with solid AlF3 favoured", "400 °C": "self-limited growth, off the film's composition, with solid AlF3 favoured; a dose converts or removes nearly all of the main solid within reach, so the amounts may depend on that assumed depth", "425 °C": "self-limited growth; a dose converts or removes nearly all of the main solid within reach, so the amounts may depend on that assumed depth", "450 to 475 °C": "self-limited growth", "500 to 525 °C": "growth, off the film's composition; a dose converts or removes nearly all of the main solid within reach, so the amounts may depend on that assumed depth; the deposit rises steeply with a longer dose of Al(N(CH3)2)3, to several layers", "550 °C": "growth, off the film's composition; a dose converts or removes nearly all of the main solid within reach, so the amounts may depend on that assumed depth; the co-reactant by itself, from the clean face, goes on depositing its own metal", "575 to 650 °C": "the cycles deposit an excess of the co-reactant's metal, off the film's composition; a dose converts or removes nearly all of the main solid within reach, so the amounts may depend on that assumed depth; the co-reactant by itself, from the clean face, goes on depositing its own metal"}, "°C": [100, 150, 200, 250, 300, 350, 400], "Ir in a cycle": [0, 0, 0.012, 0.1, 0.49, 1.9, 3.6], "Al in a cycle": [-0.016, -0.031, -0.054, 0, 0, 0.036, 2.2], "Ir from the precursor alone": [0, 0, 0, 0, 0, 0, 0], "atoms a nm² in a cycle with longer doses of Al(N(CH3)2)3": {"375 °C": {"times as long": [1, 10, 100], "Ir": [2.7, 2.7, 2.8], "Al": [0.19, 1.4, 3.8]}}, "where_the_film_loses_almost_only_Al,_which_can't_last": "75 to 150 °C", "where_the_layer_swings_from_cycle_to_cycle_so_that_the_last_ones'_mean_is_given": "375 to 450 and 500 °C"}, "RPBE": {"outcomes": {"50 to 125 °C": "no growth of IrAl, with solid AlF3 favoured", "150 to 250 °C": "no growth of IrAl", "275 to 625 °C": "self-limited growth, off the film's composition", "650 °C": "growth, off the film's composition; the deposit rises steeply with a longer dose of Al(N(CH3)2)3, to several layers"}, "°C": [100, 150, 200, 250, 300, 350, 400], "Ir in a cycle": [0, 0.0062, 0.03, 0.089, 0.31, 1.0, 1.8], "Al in a cycle": [0, 0, 0, 0, 0, 0, 0], "Ir from the precursor alone": [0, 0, 0, 0, 0, 0, 0], "where_the_film_loses_almost_only_Al,_which_can't_last": "125 °C", "where_the_layer_swings_from_cycle_to_cycle_so_that_the_last_ones'_mean_is_given": "150 to 200 and 250 to 275 °C", "at_250_°C_where_the_cycles_give_no_growth": {"left_on_each_nm2": {"Al(N(CH3)2)*": 0.78, "Ir*": 0.056, "AlF*": 0.053}}}, "rev-vdW-DF2, if every adsorbate crowds every other": {"50 to 225 °C": "no growth of IrAl", "250 to 275 °C": "no growth of IrAl, with solid AlF3 favoured", "300 to 325 °C": "self-limited growth, off the film's composition, with solid AlF3 favoured", "350 °C": "self-limited growth, off the film's composition", "425 to 550 °C": "self-limited growth, off the film's composition", "575 to 650 °C": "self-limited growth, off the film's composition; a dose converts or removes nearly all of the main solid within reach, so the amounts may depend on that assumed depth"}, "rev-vdW-DF2, if a metal atom can join or leave the film with one halogen, as at a kink": {"50 to 75 °C": "no growth of IrAl, with solid AlF3 favoured", "100 to 325 °C": "self-limited growth, off the film's composition, with solid AlF3 favoured", "350 to 375 °C": "self-limited growth, off the film's composition", "400 °C": "self-limited growth, off the film's composition; a dose converts or removes nearly all of the main solid within reach, so the amounts may depend on that assumed depth", "425 °C": "self-limited growth", "450 to 475 °C": "growth, off the film's composition; a dose converts or removes nearly all of the main solid within reach, so the amounts may depend on that assumed depth; the deposit rises steeply with a longer dose of Al(N(CH3)2)3, to several layers", "500 °C": "growth, off the film's composition; a dose converts or removes nearly all of the main solid within reach, so the amounts may depend on that assumed depth; the co-reactant by itself, from the clean face, goes on depositing its own metal", "525 to 650 °C": "the cycles deposit an excess of the co-reactant's metal, off the film's composition; a dose converts or removes nearly all of the main solid within reach, so the amounts may depend on that assumed depth; the co-reactant by itself, from the clean face, goes on depositing its own metal"}}, "one_simulated_cycle": {"about": "The mean of the last 46 of the 100 cycles, which swing, of rev-vdW-DF2's simulation at 400 °C, on each nm². Only the largest amounts are given.", "doses": [{"dose": "IrF6", "gases_given_off_less_taken_up": {"IrF6(g)": -6.2, "IrF4(g)": 2.0, "AlF3(g)": 0.56, "IrF5(g)": 0.3}, "left_after_its_purge": {"F*": 14, "AlF3*": 4.4, "Ir*": 0.067}, "change_in_solids": {"Ir(s)": 8.3, "IrAl(s)": -4.4}}, {"dose": "Al(N(CH3)2)3", "gases_given_off_less_taken_up": {"H2(g)": 20, "CH3NCH2(g)": 12, "Al(N(CH3)2)3(g)": -7.5, "HCN(g)": 6.4, "HF(g)": 4.5, "Al(N(CH3)2)2F(g)": 2.7, "AlF3(g)": 1.2}, "left_after_its_purge": {"F*": 4.7, "C2*": 2.7, "AlF3*": 2.4, "AlF2*": 1.2, "AlF*": 0.72, "CN*": 0.19}, "change_in_solids": {"IrAl(s)": 4.0, "Ir(s)": -4.0}}, {"dose": "H2", "gases_given_off_less_taken_up": {"HF(g)": 13, "H2(g)": -12, "C2H4(g)": 2.7, "AlF3(g)": 0.36, "HCN(g)": 0.19, "C2H2(g)": 0.03}, "left_after_its_purge": {"AlF*": 0.52, "Ir*": 0.066, "AlF2*": 0.061}, "change_in_solids": {"IrAl(s)": 3.4, "Ir(s)": -3.4}}]}, "simulated_window_up_to_400_°C": {"rev-vdW-DF2": "400 °C", "r²SCAN+rVV10": "none", "optB88-vdW": "none", "RPBE": "none", "agreement": "The functionals disagree on whether there is one.", "rev-vdW-DF2, if every adsorbate crowds every other": "375 to 400 °C", "rev-vdW-DF2, if a metal atom can join or leave the film with one halogen, as at a kink": "none", "solids_within_a_cycle": "At 400 °C, in most or all of the last cycles, rev-vdW-DF2 favours solid AlF3 after IrF6, by 0.14 eV an atom. The model keeps such atoms on top, for another dose to remove, so a real film may be less pure, or that solid.", "self-limited growth, without the window's other conditions": {"rev-vdW-DF2": "275 to 400 °C", "r²SCAN+rVV10": "125 to 400 °C", "optB88-vdW": "50 and 275 to 400 °C", "RPBE": "275 to 400 °C"}}}